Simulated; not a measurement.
{"formula": "Ba3In2O5Cl2", "space_group": "I4/mmm", "property": "Seebeck coefficient against doping and temperature", "of": {"carriers": "electrons"}, "method": {"name": "Boltzmann equation at a constant relaxation time, on HSE06's bands with spin–orbit coupling, as our own script fitted them to its levels and r²SCAN's", "program": "The DFT code and BoltzTraP2 26.3.1", "known_error": "In our only tests with gaps over 1 eV in r²SCAN, on three oxides and TiCoSb, whose gaps reach 2.2 eV, it fell short of all 14 measured coefficients, typically by a third. Our checks add no k-points between the lines that a note describes, so a value can occasionally be off by several times what they show, above all where many bands cross near an edge, as in a supercell."}, "notes": ["Each mass is that of one parabolic band with as many electrons and the same conductivity or Seebeck coefficient.", "The values without an axis are for grains of all orientations side by side.", "While one sign of carrier conducts, the coefficient depends on how the relaxation time changes with energy, and not on its length. The second set of values has scattering in proportion to the density of states, which in doped crystals missed measurements by more, nearly always falling short, and sometimes had the wrong sign.", "The highest power factor is sought among the dopings of 10¹⁷ to 10²¹ per cm³ that give the coefficient the carriers' own sign, and leave the Fermi level within 0.5 eV of the gap.", "Doping only moves the Fermi level in the static crystal's bands, which is crude at 10²¹ per cm³. Phonon drag and polarons are left out, and whether the crystal can be so doped or so heated isn't calculated.", "The remaining notes are on the crystal's structure and ground state.", "The gap of an oxide of Zn, Cd, In or tetravalent Sn in r²SCAN is often half the real one."], "caution": "Some of these results are doubtful; see the notes after them.", "values": {"net_doping_per_cm3": [1e+18, 1e+19, 1e+20, 1e+21], "seebeck_coefficient_microvolt_per_K": {"300 K": [-361, -176, -55, null], "600 K": [-455, -262, -99, null], "900 K": [-508, -312, -133, null]}, "seebeck_coefficient_with_scattering_by_density_of_states_microvolt_per_K": {"300 K": [-311, -130, -36, null], "600 K": [-400, -209, -74, null], "900 K": [-459, -265, -107, null]}, "seebeck_coefficient_by_axis_microvolt_per_K": {"a": {"300 K": [-364, -179, -59, null], "600 K": [-461, -268, -104, null], "900 K": [-515, -319, -138, null]}, "c": {"300 K": [-346, -159, -6, null], "600 K": [-414, -217, -30, null], "900 K": [-447, -249, -52, null]}}, "conductivity_over_relaxation_time_1e18_per_ohm_m_s": {"300 K": [0.085, 0.83, 7.2, null], "600 K": [0.079, 0.78, 7.0, null], "900 K": [0.074, 0.73, 6.8, null]}, "conductivity_over_relaxation_time_by_axis_1e18_per_ohm_m_s": {"a": {"300 K": [0.11, 1.1, 9.9, null], "600 K": [0.1, 1.0, 9.8, null], "900 K": [0.1, 1.0, 9.6, null]}, "c": {"300 K": [0.038, 0.36, 1.7, null], "600 K": [0.029, 0.27, 1.4, null], "900 K": [0.022, 0.2, 1.2, null]}}, "fermi_level_above_the_conduction_band_bottom_eV": {"300 K": [-0.04, 0.03, 0.19, null], "600 K": [-0.14, -0.01, 0.18, null], "900 K": [-0.27, -0.08, 0.16, null]}, "conductivity_mass_in_electron_masses": {"300 K": [0.33, 0.34, 0.39, null], "600 K": [0.36, 0.36, 0.4, null], "900 K": [0.38, 0.38, 0.41, null]}, "seebeck_mass_in_electron_masses": {"300 K": [0.36, 0.36, 0.4, null], "600 K": [0.37, 0.37, 0.38, null], "900 K": [0.37, 0.37, 0.37, null]}, "highest_power_factor_over_relaxation_time_1e10_W_per_m_K2_s": {"300 K": 2.7, "600 K": 7.5, "900 K": 12}, "doping_at_that_power_factor_per_cm3": {"300 K": 2e+19, "600 K": 5e+19, "900 K": 7e+19}, "seebeck_coefficient_at_that_power_factor_microvolt_per_K": {"300 K": -125, "600 K": -140, "900 K": -154}, "gap_of_these_bands_eV": 2.92}, "structure": {"cell": {"a": 4.254, "c": 25.125}, "sites": [["Ba", "2a", 0, 0, 0], ["Ba", "4e", 0, 0, 0.1605], ["In", "4e", 0, 0, 0.4177], ["O", "2b", 0, 0, 0.5], ["O", "8g", 0, 0.5, 0.0933], ["Cl", "4e", 0, 0, 0.2952]], "relaxed_in": "r²SCAN", "starting_structure": "a measured one from the Crystallography Open Database"}, "ground_state": {"method": "r²SCAN", "program": "dft", "energy_above_hull_meV_per_atom": 0, "magnetic_order": "none"}, "notes_on_the_results": {"notes": ["The bands are r²SCAN's, corrected by a fit to HSE06's own levels at 36 k-points. Near the edges the fit misses a point that is left out of it by about 2 meV, on average.", "The bands have a gap of 2.92 eV, against a gap of 2.18 eV in r²SCAN with spin–orbit coupling.", "The sums count the calculated bands' states within 1.2 eV of the band edges, with BoltzTraP2's limit on the Fermi function's argument (fd._FD_XMAX) set to 60. For the second set, our script finds the mean squared velocity at each energy in bins of 0.005 meV, on up to eight randomly shifted k-meshes.", "BoltzTraP2 interpolated the bands from 190 k-points that symmetry leaves distinct, and misses further points near the edges by about 1 meV. The crystal's lattice planes lie up to 12.6 Å apart, so each k-point near a band edge was put on a line of 12 across the zone, at right angles to those planes. As a check, the sums were repeated with lines of half as many, and with a Fourier series that is smoother from one line to the next, each time with other random shifts. That changes the given tables of Seebeck coefficients and conductivities by 1% or less, with a coefficient's size taken as at least 86 μV/K and at most 500.", "A null Seebeck coefficient at one doping is where the Fermi level would lie over 0.5 eV beyond the gap, which wasn't calculated."]}, "run_times": {"this_property": ["r²SCAN+SOC single point with band energies, 5 runs (12 atoms, 49 k-points): from 7 s (bands at 9 k-points) to 24 s (bands at 80 k-points) on 16 vCPUs (Intel Xeon), summing to 64 s.", "Gaussian-process model of a hybrid's correction to the bands, 3 runs: 1 s each on 4 vCPUs (Intel Xeon), summing to 3 s.", "HSE06+SOC single point with band energies, 2 runs (12 atoms, 25 k-points, light settings): 73 s (bands at 12 k-points) and 97 s (bands at 18 k-points) on 16 vCPUs (Intel Xeon).", "r²SCAN+SOC single point with band energies (12 atoms, 49 k-points, bands at 105 k-points): 37 s on 16 vCPUs (Intel Xeon).", "BoltzTraP2, band interpolation and Boltzmann transport, 3 runs (12 atoms, 8 bands): from 10 s (130 irreducible k-points) to 12 s (190 irreducible k-points) on 4 vCPUs (AMD EPYC), summing to 32 s.", "Together these used 75 vCPU-minutes."]}}